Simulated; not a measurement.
{"formula": "ZnFeGeO4", "space_group": "P4_122", "property": "band gap and magnetic moments under pressure", "method": {"name": "r²SCAN+U (U = 2.5 eV on Fe), from cells of slightly less and more volume with the shape and atoms relaxed, at 0 K", "program": "dft", "known_error": "In our tests of r²SCAN on nine mostly stiff crystals without moments, the gap's dE/d ln V was on average 1.0 eV from the measured one and its dE/dP 7 meV per GPa, though a soft crystal's error per GPa can be many times that, and those tests say nothing of a magnet's slopes."}, "notes": ["The remaining notes are on the crystal's structure and ground state.", "In our tests on oxides, the gap in r²SCAN with a U missed measured ones by 0.5 eV on average, and was about as often too wide as too narrow.", "r²SCAN+U can choose the wrong magnetic order, or give one to a crystal that really has none."], "structure": {"cell": {"a": 6.018, "c": 8.158}, "sites": [["Zn", "4c", 0.2525, 0.2525, 0.375], ["Fe", "4a", 0, 0.2458, 0], ["Ge", "4b", 0.5, 0.2487, 0], ["O", "8d", 0.0327, 0.2754, 0.7446], ["O", "8d", 0.2737, 0.4793, 0.9826]], "relaxed_in": "r²SCAN+U (U = 2.5 eV on Fe)", "starting_structure": "a calculated one from the Open Quantum Materials Database"}, "values": {"gap_slope_with_pressure_meV_per_GPa": 31.1, "gap_slope_with_log_volume_eV": -5.61, "least_direct_gap_slope_with_log_volume_eV": -5.61, "log_moment_slope_with_log_volume": 0.08, "hydrostatic_bulk_modulus_GPa": 180}, "ground_state": {"method": "r²SCAN+U", "program": "dft", "energy_above_hull_meV_per_atom": 6, "band_gap_eV": 1.16, "magnetic_order": "antiferromagnetic"}, "notes_on_the_results": {"notes": ["With 2% less and more volume (steps of 0.02 in ln V), and the shape and atoms relaxed, in the same magnetic order, the pressure changes by +3.76 and −3.45 GPa, which is a bulk modulus of 180 GPa. Each 1% of volume changes a by 0.28% and c by 0.44%.", "The r²SCAN+U gap changes by +115 meV when squeezed and by −110 meV when stretched, so dE/d ln V is −5.61 eV and dE/dP is 31.1 meV per GPa.", "The gap stays direct, so the least direct gap has nearly the same slope.", "The integral of the spin density's size, which is 0.56 μB per atom, changes by −0.17% when squeezed and by +0.16% when stretched, so d ln m/d ln V is 0.08."]}, "run_times": {"this_property": ["r²SCAN+U relaxation in a fixed cell, 7 runs (56 atoms, 72 k-points, spin-polarised): from 73 s (2 steps) to 2.8 min (5 steps) on 16 vCPUs (AMD EPYC), summing to 12 min.", "r²SCAN+U single point with band energies, 3 runs (56 atoms, 72 k-points, bands at 25 k-points, spin-polarised): 72 to 87 s each on 16 vCPUs (AMD EPYC), summing to 4.1 min.", "Together these used 4.4 vCPU-hours."]}}